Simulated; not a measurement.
{"formula": "Ni2Pd8Al", "space_group": "C2/m", "property": "magnetocrystalline anisotropy and orbital moments", "method": {"name": "r²SCAN with spin–orbit coupling, in the projected form, by second variation, summed by tetrahedra", "program": "dft", "known_error": "On 20 ferromagnetic metals in our tests, given their measured structures and orders, it had the measured easy direction for 16 and the anisotropy constant within a factor of two for 10, but another order can reverse its sign. r²SCAN has no unique form for spins that can tilt. On 60 random magnets with small cells, in the DFT code but with smearing, older PAW data and coarser k-meshes, the spin–orbit part in its multicollinear form, which we trust less, differed from the projected form's by a median of 21%, and had the other sign for 6. In the projected form, second variation came within 10% of self-consistent runs for 56 of the 58 of those that had both."}, "notes": ["The anisotropy field is 2K/M, the magnetic hardness is √(K/μ₀M²), and the bound on the energy product is for a coercivity as large as that field.", "The anisotropy is for 0 K, and includes the dipolar energy. We haven't tested the orbital moments against measurements.", "An element's sites are numbered as they come in the structure.", "The remaining notes are on the crystal's structure and ground state.", "r²SCAN can give a metal moments that are too large, or that the real one lacks, and can choose the wrong order."], "structure": {"cell": {"a": 13.709, "b": 3.923, "c": 6.016, "beta": 105.65}, "sites": [["Ni", "4i", 0.2745, 0, 0.3604], ["Pd", "4i", 0.0967, 0, 0.4586], ["Pd", "4i", 0.1796, 0, 0.9218], ["Pd", "4i", 0.3548, 0, 0.7988], ["Pd", "4i", 0.4567, 0, 0.263], ["Al", "2a", 0, 0, 0]], "relaxed_in": "r²SCAN", "starting_structure": "a calculated one from the Alexandria database"}, "values": {"anisotropy_constant_MJ_per_m3": 0.18, "anisotropy_energy_meV_per_magnetic_atom": 0.089, "easy_axis": "[0.11 0 1]", "hard_axis": "[1 0 0.02]", "direction_is_clear_of_the_k_point_error": true, "anisotropy_field_T": 1.8, "magnetic_hardness_parameter": 1.91, "bound_on_the_energy_product_kJ_per_m3": 13, "spin_magnetisation_T": 0.25, "orbital_moments_μB": {"spins along [0.11 0 1]": {"Ni": 0.083, "Pd1": 0.019, "Pd2": 0.019, "Pd3": 0.013, "Pd4": 0.011}, "spins along b": {"Ni": 0.075, "Pd1": 0.016, "Pd2": 0.018, "Pd3": 0.017, "Pd4": 0.013}}}, "ground_state": {"method": "r²SCAN", "program": "dft", "energy_above_hull_meV_per_atom": 39, "magnetic_order": "ferromagnetic"}, "notes_on_the_results": {"notes": ["Spin–orbit coupling is added to the collinear state by second variation. In r²SCAN the spin moments within atomic spheres are Ni 1.17, Pd1 0.16, Pd2 0.17, Pd3 0.19, Pd4 0.12 μB.", "The easiest direction is [0.11 0 1]. Spins along b cost 0.089 meV per magnetic atom more, and along [1 0 0.02], the hardest, 0.203. The barrier between the first two is K = 0.184 MJ/m³, to within about 0.045 from the k-points and how they are summed.", "In meV per magnetic atom, the energy along b less that along [0.11 0 1] is made of +0.074 from spin–orbit coupling in second variation with smearing, +0.018 from removing the smearing and −0.002 from the dipolar fields between the atoms (without a sample's shape). Half the change in each element's spin–orbit energy is Ni +0.036, Pd +0.042, Al +0.000. That splits what two elements cause together equally between them, and would add up to the first part if second order were exact.", "Orbital moments are means over a site's atoms, projected on orthogonalised (Löwdin) atomic orbitals, in second variation, and positive where parallel to the atom's spin.", "The dipolar part is summed over the spin density of the run without spin–orbit coupling. It leaves out each atom's field on itself, taking an atom to be all the points that lie nearest to it.", "In its projected form, r²SCAN sees the spin density only along the direction that is being tested, so a tilt of the spins away from that direction has no exchange field.", "The finest k-mesh has 2,160 points. The directions' energies are summed on it by tetrahedra, which have no smearing but converge more slowly with the k-mesh. The density, the spin and orbital moments and the elements' shares have a Gaussian smearing of 0.1 eV. The PAW data and the cutoff, of 528 eV, are the defaults of the DFT code."]}, "run_times": {"this_property": ["r²SCAN single point (11 atoms, 270 k-points, spin-polarised): 83 s on 8 vCPUs (Intel Xeon).", "NumPy and SciPy, dipolar sum over the spin density: 8 s on 8 vCPUs (Intel Xeon).", "r²SCAN single point with force-theorem magnetic anisotropy, continued from the converged state (11 atoms, 270 k-points, 2,160-point k-mesh for the non-self-consistent bands, spin-polarised): 9.1 min on 8 vCPUs (Intel Xeon).", "Together these used 85 vCPU-minutes."]}}